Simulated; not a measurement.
{"formula": "Rh2IrPt", "space_group": "R-3m", "property": "orbital make-up of the electronic states", "method": {"name": "r²SCAN, with Löwdin's projections of the states", "program": "our DFT code", "known_error": "In our tests on 61 crystals, our DFT code and VASP agreed within 0.05 eV on a centre and 1 point on a share nine times in ten, but another choice of orbitals often changes a share by 10 to 60% of itself, and typically moves a centre by 0.1 eV, or by 0.3 for an early metal's d and 0.7 for a metal's p."}, "notes": ["Our DFT code projects the states on free atoms' orbitals, made orthogonal by Löwdin's method, and our own script averages over energy, so counts and shares are approximate.", "A shell's centre is the mean energy of the middle 80% of its filled states, over all its element's atoms, and its marks are the means around their 10% and 90% points. Its count includes its share of the bonds, so a formally empty shell has one too.", "Energies are from the Fermi level, and states are counted down to −12 eV. A shell may have gaps between its marks, so its centre is a mean and needn't be a level. Weight in a distant band can pull a mark far out, and the centre too.", "Densities of states are of both spins, and are converged to about 5%, except beside narrow peaks and in dips. Those at the Fermi level are averaged over about 0.1 eV, so beside a steep edge they take in its tail.", "The rest of the states lies in shells that aren't named, such as most elements' outer s, or in no orbital, as between the atoms. Most metals' empty p shells aren't projected on, so their neighbours' counts and shares take in part of that weight.", "These states are calculated without spin–orbit coupling, which would split Ir 5d and Pt 5d."], "values": {"filled_shells": {"Rh 4d": {"electrons_per_atom": 8.2, "centre_eV": -3.09, "lower_mark_eV": -5.9, "upper_mark_eV": -0.7}, "Ir 5d": {"electrons_per_atom": 7.8, "centre_eV": -3.99, "lower_mark_eV": -6.6, "upper_mark_eV": -1.0}, "Pt 5d": {"electrons_per_atom": 8.9, "centre_eV": -3.82, "lower_mark_eV": -6.3, "upper_mark_eV": -1.0}}, "states_at_the_fermi_level_per_eV_per_atom": 1.23, "mean_states_per_eV_per_atom_in_ranges_from_the_fermi_level": {"−1.5 to 0 eV": 1.1, "−0.3 to 0 eV": 1.01, "0 to 0.3 eV": 1.51, "0 to 1.5 eV": 0.96}, "shares_at_the_fermi_level_percent": {"Rh 4d": 53, "Ir 5d": 22, "Pt 5d": 20, "the rest": 5}, "states_at_the_fermi_level_per_eV_per_atom_of_its_element": {"Rh 4d": 1.3, "Ir 5d": 1.08, "Pt 5d": 0.98}}, "structure": {"cell": {"a": 2.719, "c": 26.698}, "sites": [["Rh", "6c", 0, 0, 0.2524], ["Ir", "3a", 0, 0, 0], ["Pt", "3b", 0, 0, 0.5]], "relaxed_in": "r²SCAN", "starting_structure": "a calculated one from the Alexandria database"}, "ground_state": {"method": "r²SCAN", "program": "our DFT code", "energy_above_hull_meV_per_atom": 21, "magnetic_order": "none"}, "notes_on_the_results": {"notes": ["Within 1.5 eV of the Fermi level the density of states, per eV and atom and averaged over about 0.1 eV, is highest (1.59) at +0.30 eV. Within 1.5 eV of the Fermi level it is lowest (0.24) at the upper end of that range.", "The remaining notes are on the crystal's structure and ground state.", "The crystal lies 21 meV per atom above another structure of this formula, one from our own calculations in space group P4/mmm."]}, "run_times": {"this_property": ["Our DFT code, r²SCAN single point with density of states (4 atoms, 15×15×15 k-mesh, 28×28×28 k-mesh for the density of states): 34 s on 16 vCPUs (Intel Xeon)."]}}